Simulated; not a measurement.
{"formula": "K2Cu2NpTe4", "space_group": "C2/m", "property": "Mössbauer parameters", "of": {"nucleus": "237Np"}, "method": {"name": "r²SCAN+rVV10", "program": "dft", "known_error": "In our tests its isomer shifts missed 6 measured ones by 6 mm/s on average, of a range of 92."}, "notes": ["The parameters are for atoms at rest. They are calculated with harder PAW data than usual. Velocities are for the γ ray of 59.54 keV. The coupling is eQVzz, for the ground level's tabulated quadrupole moment Q of +3886 mb (Stone, IAEA, INDC(NDS)-0833, 2021).", "The isomer shift is against NpAl₂, from the density at the nucleus by a straight line that is fitted to the measured shifts of 6 sites. So few sites, of which only one is in a metal, make the known error itself unsure. The one of Np(VI) was missed by 16 mm/s when it was left out of the fit. We haven't compared this nucleus's calculated couplings with measured ones.", "Spin–orbit coupling is left out, which can move the gradients at and beside Np and Te. In our tests it moved some heavy elements' by next to nothing, and Bi's in Bi₂Se₃ by over half.", "The gradients are those of the magnetic state, whose order, uneven filling of the orbitals or slight distortion can give a site a gradient or an asymmetry that the structure's symmetry forbids.", "The remaining notes are on the crystal's structure and ground state.", "A partly filled 5f shell has several states in r²SCAN, and a calculation can end in one that is up to 0.1 eV per atom above the lowest, with another gap and another ranking of the magnetic orders.", "The ground state's moments on neptunium are the spins alone, without the orbital moments that spin–orbit coupling brings. The real moments on neptunium, and their order, may be quite different, or they may vanish.", "r²SCAN+rVV10 can choose the wrong magnetic order, or give one to a crystal that really has none."], "caution": "The crystal's structure or ground state is in some doubt; see the notes after the results.", "values": {"sites": {"Np": {"isomer_shift_mm_per_s": 8, "quadrupole_coupling_mm_per_s": null}}}, "structure": {"cell": {"a": 15.731, "b": 4.316, "c": 8.35, "beta": 109.86}, "sites": [["K", "4i", 0.1346, 0, 0.5599], ["Cu", "4i", 0.3161, 0, 0.0082], ["Np", "2a", 0, 0, 0], ["Te", "4i", 0.2029, 0, 0.1842], ["Te", "4i", 0.4775, 0, 0.2426]], "relaxed_in": "r²SCAN+rVV10", "starting_structure": "a calculated one from the Alexandria database"}, "ground_state": {"method": "r²SCAN+rVV10", "program": "dft", "energy_above_hull_meV_per_atom": 0, "magnetic_order": "antiferromagnetic"}, "notes_on_the_results": {"notes": ["At Np the calculation gives a quadrupole coupling eQVzz of −2.24 mm/s, from Vzz = −1.14 at 77° to its shortest bond (to Te) and η = 0.36, with Vzz in 10²¹ V/m².", "No quadrupole coupling is given as a value, since the f shell may be partly filled, and this calculation can't be relied on for which of its orbitals are filled.", "No hyperfine field is given, since at Np it usually comes mostly from the 5f electrons' orbital moment, which needs spin–orbit coupling.", "The remaining notes are on the crystal's structure and ground state.", "Against the structure on which the magnetic orders were first compared, the lowest one's relaxation strains the crystal by up to 1.3% and shifts atoms by up to 0.05 Å.", "The ground state's band edges weren't searched for again with spin–orbit coupling, so its gap with that may be too wide.", "In r²SCAN+rVV10, a gap as narrow as this crystal's is often half the real one, or less."]}, "run_times": {"this_property": ["r²SCAN+rVV10 single point with electric field gradients (18 atoms, 288 k-points, spin-polarised, 800 eV cutoff): 12 min on 32 vCPUs (Intel Xeon)."]}}